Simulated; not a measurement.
{"formula": "Sr4Ru3O10", "space_group": "Cmce", "property": "shifts of the vibrations at Γ with pressure", "method": {"name": "harmonic modes at Γ, from force constants by displacements in r²SCAN, in cells with 2% less and more volume, with the shape and atoms relaxed, in the same magnetic order", "program": "The DFT code, with our own scripts for the modes and their slopes", "known_error": "In our only test on a metal, Sb, the slope was nearly twice the measured one, while in 14 insulators without moments, half of 62 measured slopes, all under 10 cm⁻¹ per GPa, were met within 0.4."}, "notes": ["A Grüneisen parameter is −d ln ν/d ln V, and a slope is that times the frequency over the bulk modulus, both at zero pressure and 0 K.", "Under 50 cm⁻¹ neither a Grüneisen parameter nor a slope counts as a value, since a small error in the forces can change them much.", "In our tests, two codes' Grüneisen parameters differed by up to 0.15 for lines above 170 cm⁻¹, and mostly by up to 0.4 for those from 90 to 150, and none under 90 was compared. For a line near 90 cm⁻¹ that pressure softens fast, they were −5.9 and −4.4.", "In our tests on 20 non-magnetic metals in r²SCAN, 1.5 times the k-points along each axis changed the highest line's Grüneisen parameter by 3% or less in 18, and by 10 and 14% in the other two.", "The k-points can move a metal's low modes far: in our tests a denser mesh raised one by half in one metal, and made a large imaginary one real in another.", "The remaining notes are on the crystal's structure and ground state.", "Without a U, r²SCAN can turn an insulating oxide or halide with moments into a metal.", "r²SCAN can give a metal moments that are too large, or that the real one lacks, and can choose the wrong order."], "caution": "Some of these results are doubtful; see the notes after them.", "structure": {"cell": {"a": 28.709, "b": 5.509, "c": 5.509}, "sites": [["Sr", "8d", 0.2961, 0, 0], ["Sr", "8d", 0.4303, 0, 0], ["Ru", "4a", 0, 0, 0], ["Ru", "8d", 0.1401, 0, 0], ["O", "8d", 0.0686, 0, 0], ["O", "8d", 0.2103, 0, 0], ["O", "8f", 0, 0.2031, 0.2969], ["O", "16g", 0.1389, 0.2145, 0.7146]], "relaxed_in": "r²SCAN", "starting_structure": "a measured one from the Crystallography Open Database"}, "values": {"highest_mode_slope_cm-1_per_GPa": 9.7, "highest_mode_gruneisen_parameter": 2.35, "least_gruneisen_parameter_of_modes_from_50_cm-1": 0.67, "modes": [{"frequency_cm-1": 39, "symmetry": "B1g", "allowed_in": "Raman", "gruneisen_parameter": null, "slope_cm-1_per_GPa": null, "kinetic_energy_and_motion": "O 70%, Sr 27%"}, {"frequency_cm-1": 48, "symmetry": "B2g", "allowed_in": "Raman", "gruneisen_parameter": null, "slope_cm-1_per_GPa": null, "kinetic_energy_and_motion": "O 59%, Sr 35%"}, {"frequency_cm-1": 63, "symmetry": "B1u", "allowed_in": "infrared", "gruneisen_parameter": 1.1, "slope_cm-1_per_GPa": 0.4, "kinetic_energy_and_motion": "Sr 71%, O 18%"}, {"frequency_cm-1": 66, "symmetry": "B2u", "allowed_in": "infrared", "gruneisen_parameter": 1.0, "slope_cm-1_per_GPa": 0.4, "kinetic_energy_and_motion": "Sr 72%, O 15%"}, {"frequency_cm-1": 71, "symmetry": "B1g", "allowed_in": "Raman", "gruneisen_parameter": 1.5, "slope_cm-1_per_GPa": 0.7, "kinetic_energy_and_motion": "Sr 40%, Ru 31%, O 29%"}, {"frequency_cm-1": 74, "symmetry": "B2g", "allowed_in": "Raman", "gruneisen_parameter": 2.4, "slope_cm-1_per_GPa": 1.1, "kinetic_energy_and_motion": "O 37%, Sr 35%, Ru 28%"}, {"frequency_cm-1": 95, "symmetry": "B1g", "allowed_in": "Raman", "gruneisen_parameter": 2.2, "slope_cm-1_per_GPa": 1.2, "kinetic_energy_and_motion": "Sr 91%"}, {"frequency_cm-1": 97, "symmetry": "B2g", "allowed_in": "Raman", "gruneisen_parameter": 2.1, "slope_cm-1_per_GPa": 1.2, "kinetic_energy_and_motion": "Sr 90%"}, {"frequency_cm-1": 101, "symmetry": "B1u", "allowed_in": "infrared", "gruneisen_parameter": 2.1, "slope_cm-1_per_GPa": 1.3, "kinetic_energy_and_motion": "Sr 77%"}, {"frequency_cm-1": 107, "symmetry": "B1g", "allowed_in": "Raman", "gruneisen_parameter": 2.4, "slope_cm-1_per_GPa": 1.6, "kinetic_energy_and_motion": "Sr 86%"}, {"frequency_cm-1": 107, "symmetry": "B1u", "allowed_in": "infrared", "gruneisen_parameter": 2.5, "slope_cm-1_per_GPa": 1.6, "kinetic_energy_and_motion": "Sr 57%, O 33%"}, {"frequency_cm-1": 108, "symmetry": "B2u", "allowed_in": "infrared", "gruneisen_parameter": 2.1, "slope_cm-1_per_GPa": 1.4, "kinetic_energy_and_motion": "Sr 66%, Ru 18%, O 16%"}, {"frequency_cm-1": 112, "symmetry": "Au", "allowed_in": "neither Raman nor infrared", "gruneisen_parameter": 2.0, "slope_cm-1_per_GPa": 1.4, "kinetic_energy_and_motion": "Sr 93%"}, {"frequency_cm-1": 116, "symmetry": "B2u", "allowed_in": "infrared", "gruneisen_parameter": 3.2, "slope_cm-1_per_GPa": 2.2, "kinetic_energy_and_motion": "Sr 71%, O 25%"}, {"frequency_cm-1": 119, "symmetry": "B2g", "allowed_in": "Raman", "gruneisen_parameter": 2.9, "slope_cm-1_per_GPa": 2.1, "kinetic_energy_and_motion": "Sr 83%"}, {"frequency_cm-1": 121, "symmetry": "Ag", "allowed_in": "Raman", "gruneisen_parameter": 1.3, "slope_cm-1_per_GPa": 1.0, "kinetic_energy_and_motion": "Sr 59%, O 24%, Ru 17%"}, {"frequency_cm-1": 122, "symmetry": "B3u", "allowed_in": "infrared", "gruneisen_parameter": 1.2, "slope_cm-1_per_GPa": 0.9, "kinetic_energy_and_motion": "Sr 70%, O 24%"}, {"frequency_cm-1": 133, "symmetry": "B3g", "allowed_in": "Raman", "gruneisen_parameter": 2.1, "slope_cm-1_per_GPa": 1.7, "kinetic_energy_and_motion": "Sr 94%"}, {"frequency_cm-1": 135, "symmetry": "B1u", "allowed_in": "infrared", "gruneisen_parameter": 2.2, "slope_cm-1_per_GPa": 1.8, "kinetic_energy_and_motion": "Sr 46%, Ru 30%, O 24%"}, {"frequency_cm-1": 136, "symmetry": "B2u", "allowed_in": "infrared", "gruneisen_parameter": 2.2, "slope_cm-1_per_GPa": 1.8, "kinetic_energy_and_motion": "Sr 44%, Ru 35%, O 22%"}, {"frequency_cm-1": 138, "symmetry": "B1g", "allowed_in": "Raman", "gruneisen_parameter": 2.3, "slope_cm-1_per_GPa": 1.9, "kinetic_energy_and_motion": "Sr 72%, Ru 19%"}, {"frequency_cm-1": 138, "symmetry": "B2g", "allowed_in": "Raman", "gruneisen_parameter": 2.3, "slope_cm-1_per_GPa": 1.9, "kinetic_energy_and_motion": "Sr 71%, Ru 19%"}, {"frequency_cm-1": 142, "symmetry": "B1u", "allowed_in": "infrared", "gruneisen_parameter": 2.2, "slope_cm-1_per_GPa": 1.9, "kinetic_energy_and_motion": "Sr 56%, Ru 32%"}, {"frequency_cm-1": 142, "symmetry": "B2u", "allowed_in": "infrared", "gruneisen_parameter": 2.2, "slope_cm-1_per_GPa": 1.9, "kinetic_energy_and_motion": "Sr 54%, Ru 33%"}, {"frequency_cm-1": 153, "symmetry": "Au", "allowed_in": "neither Raman nor infrared", "gruneisen_parameter": 1.9, "slope_cm-1_per_GPa": 1.8, "kinetic_energy_and_motion": "Sr 91%"}, {"frequency_cm-1": 154, "symmetry": "B1g", "allowed_in": "Raman", "gruneisen_parameter": 2.0, "slope_cm-1_per_GPa": 1.9, "kinetic_energy_and_motion": "Sr 67%, O 22%"}, {"frequency_cm-1": 157, "symmetry": "Ag", "allowed_in": "Raman", "gruneisen_parameter": 2.1, "slope_cm-1_per_GPa": 2.0, "kinetic_energy_and_motion": "Sr 58%, O 36%"}, {"frequency_cm-1": 160, "symmetry": "B3g", "allowed_in": "Raman", "gruneisen_parameter": 2.0, "slope_cm-1_per_GPa": 2.0, "kinetic_energy_and_motion": "Sr 97%"}, {"frequency_cm-1": 161, "symmetry": "B2g", "allowed_in": "Raman", "gruneisen_parameter": 2.2, "slope_cm-1_per_GPa": 2.1, "kinetic_energy_and_motion": "Sr 65%, O 29%"}, {"frequency_cm-1": 163, "symmetry": "B1u", "allowed_in": "infrared", "gruneisen_parameter": 1.6, "slope_cm-1_per_GPa": 1.6, "kinetic_energy_and_motion": "O 50%, Sr 33%, Ru 16%"}, {"frequency_cm-1": 177, "symmetry": "B3u", "allowed_in": "infrared", "gruneisen_parameter": 2.55, "slope_cm-1_per_GPa": 2.7, "kinetic_energy_and_motion": "Sr 56%, Ru 33%"}, {"frequency_cm-1": 182, "symmetry": "Ag", "allowed_in": "Raman", "gruneisen_parameter": 1.93, "slope_cm-1_per_GPa": 2.1, "kinetic_energy_and_motion": "Ru 49%, Sr 29%, O 23%"}, {"frequency_cm-1": 185, "symmetry": "B2u", "allowed_in": "infrared", "gruneisen_parameter": 1.52, "slope_cm-1_per_GPa": 1.7, "kinetic_energy_and_motion": "O 56%, Sr 33%"}, {"frequency_cm-1": 192, "symmetry": "B3u", "allowed_in": "infrared", "gruneisen_parameter": 1.96, "slope_cm-1_per_GPa": 2.3, "kinetic_energy_and_motion": "O 58%, Ru 41%"}, {"frequency_cm-1": 195, "symmetry": "B1g", "allowed_in": "Raman", "gruneisen_parameter": 1.77, "slope_cm-1_per_GPa": 2.1, "kinetic_energy_and_motion": "O 80%"}, {"frequency_cm-1": 208, "symmetry": "Au", "allowed_in": "neither Raman nor infrared", "gruneisen_parameter": 0.67, "slope_cm-1_per_GPa": 0.8, "kinetic_energy_and_motion": "Ru 86%"}, {"frequency_cm-1": 219, "symmetry": "B2g", "allowed_in": "Raman", "gruneisen_parameter": 1.43, "slope_cm-1_per_GPa": 1.9, "kinetic_energy_and_motion": "O 75%, Ru 17%"}, {"frequency_cm-1": 227, "symmetry": "Ag", "allowed_in": "Raman", "gruneisen_parameter": 1.79, "slope_cm-1_per_GPa": 2.5, "kinetic_energy_and_motion": "O 51%, Sr 39%"}, {"frequency_cm-1": 227, "symmetry": "B1u", "allowed_in": "infrared", "gruneisen_parameter": 1.71, "slope_cm-1_per_GPa": 2.4, "kinetic_energy_and_motion": "O 68%, Ru 26%"}, {"frequency_cm-1": 231, "symmetry": "B3u", "allowed_in": "infrared", "gruneisen_parameter": 2.11, "slope_cm-1_per_GPa": 3.0, "kinetic_energy_and_motion": "O 41%, Ru 31%, Sr 28%"}, {"frequency_cm-1": 234, "symmetry": "B1g", "allowed_in": "Raman", "gruneisen_parameter": 1.02, "slope_cm-1_per_GPa": 1.4, "kinetic_energy_and_motion": "O 99%"}, {"frequency_cm-1": 235, "symmetry": "B2u", "allowed_in": "infrared", "gruneisen_parameter": 1.35, "slope_cm-1_per_GPa": 1.9, "kinetic_energy_and_motion": "O 82%, Ru 15%"}, {"frequency_cm-1": 236, "symmetry": "B2g", "allowed_in": "Raman", "gruneisen_parameter": 1.15, "slope_cm-1_per_GPa": 1.6, "kinetic_energy_and_motion": "O 94%"}, {"frequency_cm-1": 238, "symmetry": "B3g", "allowed_in": "Raman", "gruneisen_parameter": 1.1, "slope_cm-1_per_GPa": 1.6, "kinetic_energy_and_motion": "Ru 89%"}, {"frequency_cm-1": 239, "symmetry": "B1u", "allowed_in": "infrared", "gruneisen_parameter": 1.08, "slope_cm-1_per_GPa": 1.6, "kinetic_energy_and_motion": "O 86%"}, {"frequency_cm-1": 241, "symmetry": "B2u", "allowed_in": "infrared", "gruneisen_parameter": 1.41, "slope_cm-1_per_GPa": 2.1, "kinetic_energy_and_motion": "O 66%, Ru 32%"}, {"frequency_cm-1": 245, "symmetry": "Ag", "allowed_in": "Raman", "gruneisen_parameter": 2.01, "slope_cm-1_per_GPa": 3.0, "kinetic_energy_and_motion": "O 88%"}, {"frequency_cm-1": 265, "symmetry": "B1u", "allowed_in": "infrared", "gruneisen_parameter": 1.1, "slope_cm-1_per_GPa": 1.8, "kinetic_energy_and_motion": "O 91%"}, {"frequency_cm-1": 266, "symmetry": "B2u", "allowed_in": "infrared", "gruneisen_parameter": 1.11, "slope_cm-1_per_GPa": 1.8, "kinetic_energy_and_motion": "O 90%"}, {"frequency_cm-1": 273, "symmetry": "Au", "allowed_in": "neither Raman nor infrared", "gruneisen_parameter": 1.09, "slope_cm-1_per_GPa": 1.8, "kinetic_energy_and_motion": "Ru 96%"}, {"frequency_cm-1": 274, "symmetry": "B1g", "allowed_in": "Raman", "gruneisen_parameter": 1.04, "slope_cm-1_per_GPa": 1.7, "kinetic_energy_and_motion": "O 91%"}, {"frequency_cm-1": 275, "symmetry": "B2g", "allowed_in": "Raman", "gruneisen_parameter": 1.05, "slope_cm-1_per_GPa": 1.8, "kinetic_energy_and_motion": "O 88%"}, {"frequency_cm-1": 292, "symmetry": "B2u", "allowed_in": "infrared", "gruneisen_parameter": 1.27, "slope_cm-1_per_GPa": 2.2, "kinetic_energy_and_motion": "O 49%, Ru 48%"}, {"frequency_cm-1": 292, "symmetry": "B1u", "allowed_in": "infrared", "gruneisen_parameter": 1.27, "slope_cm-1_per_GPa": 2.2, "kinetic_energy_and_motion": "O 49%, Ru 48%"}, {"frequency_cm-1": 298, "symmetry": "B1g", "allowed_in": "Raman", "gruneisen_parameter": 1.44, "slope_cm-1_per_GPa": 2.6, "kinetic_energy_and_motion": "Ru 49%, O 45%"}, {"frequency_cm-1": 298, "symmetry": "B2g", "allowed_in": "Raman", "gruneisen_parameter": 1.43, "slope_cm-1_per_GPa": 2.6, "kinetic_energy_and_motion": "O 49%, Ru 45%"}, {"frequency_cm-1": 300, "symmetry": "Au", "allowed_in": "neither Raman nor infrared", "gruneisen_parameter": 1.39, "slope_cm-1_per_GPa": 2.5, "kinetic_energy_and_motion": "O 96%"}, {"frequency_cm-1": 306, "symmetry": "B3g", "allowed_in": "Raman", "gruneisen_parameter": 1.33, "slope_cm-1_per_GPa": 2.5, "kinetic_energy_and_motion": "O 95%"}, {"frequency_cm-1": 306, "symmetry": "B2u", "allowed_in": "infrared", "gruneisen_parameter": 1.74, "slope_cm-1_per_GPa": 3.2, "kinetic_energy_and_motion": "Ru 51%, O 48%"}, {"frequency_cm-1": 307, "symmetry": "B1u", "allowed_in": "infrared", "gruneisen_parameter": 1.74, "slope_cm-1_per_GPa": 3.2, "kinetic_energy_and_motion": "Ru 51%, O 48%"}, {"frequency_cm-1": 313, "symmetry": "Au", "allowed_in": "neither Raman nor infrared", "gruneisen_parameter": 1.4, "slope_cm-1_per_GPa": 2.6, "kinetic_energy_and_motion": "O 93%"}, {"frequency_cm-1": 327, "symmetry": "B3u", "allowed_in": "infrared", "gruneisen_parameter": 1.21, "slope_cm-1_per_GPa": 2.4, "kinetic_energy_and_motion": "O 79%, Ru 20%"}, {"frequency_cm-1": 327, "symmetry": "B1u", "allowed_in": "infrared", "gruneisen_parameter": 0.92, "slope_cm-1_per_GPa": 1.8, "kinetic_energy_and_motion": "O 82%, Ru 16%"}, {"frequency_cm-1": 328, "symmetry": "B1g", "allowed_in": "Raman", "gruneisen_parameter": 0.81, "slope_cm-1_per_GPa": 1.6, "kinetic_energy_and_motion": "O 81%, Ru 17%"}, {"frequency_cm-1": 332, "symmetry": "B2g", "allowed_in": "Raman", "gruneisen_parameter": 1.4, "slope_cm-1_per_GPa": 2.8, "kinetic_energy_and_motion": "O 78%, Ru 21%"}, {"frequency_cm-1": 332, "symmetry": "B2u", "allowed_in": "infrared", "gruneisen_parameter": 1.41, "slope_cm-1_per_GPa": 2.8, "kinetic_energy_and_motion": "O 73%, Ru 26%"}, {"frequency_cm-1": 332, "symmetry": "B1g", "allowed_in": "Raman", "gruneisen_parameter": 1.36, "slope_cm-1_per_GPa": 2.7, "kinetic_energy_and_motion": "O 73%, Ru 27%"}, {"frequency_cm-1": 334, "symmetry": "B1u", "allowed_in": "infrared", "gruneisen_parameter": 1.27, "slope_cm-1_per_GPa": 2.6, "kinetic_energy_and_motion": "Ru 56%, O 42%"}, {"frequency_cm-1": 343, "symmetry": "B2u", "allowed_in": "infrared", "gruneisen_parameter": 0.77, "slope_cm-1_per_GPa": 1.6, "kinetic_energy_and_motion": "O 53%, Ru 41%"}, {"frequency_cm-1": 343, "symmetry": "B2g", "allowed_in": "Raman", "gruneisen_parameter": 0.71, "slope_cm-1_per_GPa": 1.5, "kinetic_energy_and_motion": "O 78%, Ru 18%"}, {"frequency_cm-1": 351, "symmetry": "B1u", "allowed_in": "infrared", "gruneisen_parameter": 0.87, "slope_cm-1_per_GPa": 1.9, "kinetic_energy_and_motion": "O 82%, Ru 16%"}, {"frequency_cm-1": 352, "symmetry": "B2u", "allowed_in": "infrared", "gruneisen_parameter": 0.83, "slope_cm-1_per_GPa": 1.8, "kinetic_energy_and_motion": "O 87%"}, {"frequency_cm-1": 365, "symmetry": "B2g", "allowed_in": "Raman", "gruneisen_parameter": 0.84, "slope_cm-1_per_GPa": 1.9, "kinetic_energy_and_motion": "O 96%"}, {"frequency_cm-1": 365, "symmetry": "B1g", "allowed_in": "Raman", "gruneisen_parameter": 0.84, "slope_cm-1_per_GPa": 1.9, "kinetic_energy_and_motion": "O 96%"}, {"frequency_cm-1": 372, "symmetry": "Ag", "allowed_in": "Raman", "gruneisen_parameter": 1.13, "slope_cm-1_per_GPa": 2.5, "kinetic_energy_and_motion": "O 87%"}, {"frequency_cm-1": 404, "symmetry": "B3g", "allowed_in": "Raman", "gruneisen_parameter": 0.95, "slope_cm-1_per_GPa": 2.3, "kinetic_energy_and_motion": "O 100%"}, {"frequency_cm-1": 405, "symmetry": "B3u", "allowed_in": "infrared", "gruneisen_parameter": 0.81, "slope_cm-1_per_GPa": 2.0, "kinetic_energy_and_motion": "O 80%, Ru 20%"}, {"frequency_cm-1": 413, "symmetry": "Au", "allowed_in": "neither Raman nor infrared", "gruneisen_parameter": 0.93, "slope_cm-1_per_GPa": 2.3, "kinetic_energy_and_motion": "O 99%"}, {"frequency_cm-1": 423, "symmetry": "B3g", "allowed_in": "Raman", "gruneisen_parameter": 0.95, "slope_cm-1_per_GPa": 2.4, "kinetic_energy_and_motion": "O 100%"}, {"frequency_cm-1": 446, "symmetry": "B3u", "allowed_in": "infrared", "gruneisen_parameter": 7.53, "slope_cm-1_per_GPa": 20.3, "kinetic_energy_and_motion": "O 100%; stretches Ru–O"}, {"frequency_cm-1": 475, "symmetry": "B3u", "allowed_in": "infrared", "gruneisen_parameter": 2.38, "slope_cm-1_per_GPa": 6.8, "kinetic_energy_and_motion": "O 93%; stretches Ru–O"}, {"frequency_cm-1": 491, "symmetry": "Au", "allowed_in": "neither Raman nor infrared", "gruneisen_parameter": 2.29, "slope_cm-1_per_GPa": 6.8, "kinetic_energy_and_motion": "O 92%; stretches Ru–O"}, {"frequency_cm-1": 499, "symmetry": "B3g", "allowed_in": "Raman", "gruneisen_parameter": 2.2, "slope_cm-1_per_GPa": 6.6, "kinetic_energy_and_motion": "O 93%; stretches Ru–O"}, {"frequency_cm-1": 547, "symmetry": "Au", "allowed_in": "neither Raman nor infrared", "gruneisen_parameter": 2.6, "slope_cm-1_per_GPa": 8.6, "kinetic_energy_and_motion": "O 95%; stretches Ru–O"}, {"frequency_cm-1": 549, "symmetry": "B2u", "allowed_in": "infrared", "gruneisen_parameter": 2.54, "slope_cm-1_per_GPa": 8.4, "kinetic_energy_and_motion": "O 94%; stretches Ru–O"}, {"frequency_cm-1": 549, "symmetry": "B1u", "allowed_in": "infrared", "gruneisen_parameter": 2.54, "slope_cm-1_per_GPa": 8.4, "kinetic_energy_and_motion": "O 94%; stretches Ru–O"}, {"frequency_cm-1": 557, "symmetry": "B3u", "allowed_in": "infrared", "gruneisen_parameter": 2.28, "slope_cm-1_per_GPa": 7.7, "kinetic_energy_and_motion": "O 93%; stretches Ru–O"}, {"frequency_cm-1": 559, "symmetry": "Ag", "allowed_in": "Raman", "gruneisen_parameter": 3.58, "slope_cm-1_per_GPa": 12.1, "kinetic_energy_and_motion": "O 100%; stretches Ru–O"}, {"frequency_cm-1": 586, "symmetry": "Ag", "allowed_in": "Raman", "gruneisen_parameter": 1.71, "slope_cm-1_per_GPa": 6.1, "kinetic_energy_and_motion": "O 92%; stretches Ru–O"}, {"frequency_cm-1": 587, "symmetry": "B3g", "allowed_in": "Raman", "gruneisen_parameter": 2.8, "slope_cm-1_per_GPa": 9.9, "kinetic_energy_and_motion": "O 100%; stretches Ru–O"}, {"frequency_cm-1": 594, "symmetry": "B2u", "allowed_in": "infrared", "gruneisen_parameter": 2.72, "slope_cm-1_per_GPa": 9.8, "kinetic_energy_and_motion": "O 91%; stretches Ru–O"}, {"frequency_cm-1": 594, "symmetry": "B1u", "allowed_in": "infrared", "gruneisen_parameter": 2.72, "slope_cm-1_per_GPa": 9.8, "kinetic_energy_and_motion": "O 91%; stretches Ru–O"}, {"frequency_cm-1": 595, "symmetry": "B1g", "allowed_in": "Raman", "gruneisen_parameter": 2.72, "slope_cm-1_per_GPa": 9.8, "kinetic_energy_and_motion": "O 91%; stretches Ru–O"}, {"frequency_cm-1": 595, "symmetry": "B2g", "allowed_in": "Raman", "gruneisen_parameter": 2.72, "slope_cm-1_per_GPa": 9.8, "kinetic_energy_and_motion": "O 91%; stretches Ru–O"}, {"frequency_cm-1": 595, "symmetry": "Ag", "allowed_in": "Raman", "gruneisen_parameter": 1.88, "slope_cm-1_per_GPa": 6.8, "kinetic_energy_and_motion": "O 99%; stretches Ru–O"}, {"frequency_cm-1": 636, "symmetry": "B3g", "allowed_in": "Raman", "gruneisen_parameter": 1.98, "slope_cm-1_per_GPa": 7.6, "kinetic_energy_and_motion": "O 100%; stretches Ru–O"}, {"frequency_cm-1": 639, "symmetry": "Ag", "allowed_in": "Raman", "gruneisen_parameter": 1.97, "slope_cm-1_per_GPa": 7.6, "kinetic_energy_and_motion": "O 100%; stretches Ru–O"}, {"frequency_cm-1": 674, "symmetry": "Au", "allowed_in": "neither Raman nor infrared", "gruneisen_parameter": 2.35, "slope_cm-1_per_GPa": 9.6, "kinetic_energy_and_motion": "O 99%; stretches Ru–O"}, {"frequency_cm-1": 680, "symmetry": "B3g", "allowed_in": "Raman", "gruneisen_parameter": 2.35, "slope_cm-1_per_GPa": 9.7, "kinetic_energy_and_motion": "O 100%; stretches Ru–O"}], "bulk_modulus_GPa": 165, "percent_change_of_axes_for_1_percent_of_volume": {"a": 0.33, "b": 0.33, "c": 0.33}}, "ground_state": {"method": "r²SCAN", "program": "dft", "energy_above_hull_meV_per_atom": 0, "magnetic_order": "ferromagnetic", "kind_of_order_is_decided_in_this_method": false}, "notes_on_the_results": {"notes": ["In frozen waves, with the same functional and other k-points, the mode nearest to the one at 446 cm⁻¹ lies at 422, so that frequency is doubtful.", "If it's really a metal, free electrons largely hide the infrared lines.", "In its harmonic spectrum, by frozen waves, a mode at Γ or on the zone's boundary is too soft, beside the calculation's noise, to be sure of its frequency or that it's real.", "The remaining notes are on the crystal's structure and ground state.", "The magnetic order is undecided, since the lowest states are too close to rank with confidence.", "The ground state leaves out spin–orbit coupling, which is strong on Ru, and can change or remove the moments, and with them the order and any gap."]}, "run_times": {"this_property": ["r²SCAN relaxation in a fixed cell, 6 runs (34 atoms, 243 k-points, spin-polarised): from 1.7 min (3 steps) to 3.0 min (6 steps) on 16 vCPUs (AMD EPYC), summing to 13 min.", "r²SCAN finite-difference Γ-point phonons with their ground state, 2 runs (34 atoms, 243 k-points, spin-polarised): 2.0 to 3.4 h each on 16 vCPUs (AMD EPYC).", "r²SCAN finite-difference Γ-point phonons with their ground state (34 atoms, 243 k-points, spin-polarised): 75 min on 32 vCPUs (AMD EPYC).", "Together these used 131 vCPU-hours."]}}